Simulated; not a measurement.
{"formula": "ScZr9O20", "space_group": "P1", "property": "a calculation that gave no result", "of": {"calculation": "the electrons' response", "settings": {"functional": "hse06"}}, "method": {"name": "the electrons' response in HSE06, for the crystal as relaxed in r²SCAN", "program": "dft"}, "notes": ["The remaining notes are on the crystal's structure and ground state.", "Without a U, r²SCAN can turn an insulating oxide or halide with moments into a metal.", "r²SCAN can give a metal moments that are too large, or that the real one lacks, and can choose the wrong order."], "caution": "The crystal's structure or ground state is in some doubt; see the notes after the results.", "structure": {"cell": {"a": 6.317, "b": 7.281, "c": 8.083, "alpha": 77.34, "beta": 75.37, "gamma": 72.56}, "sites": [["Sc", "1a", -0.0025, 0.0017, 0.0007], ["Zr", "1a", 0.0001, 0.4991, 0.9997], ["Zr", "1a", 0.198, 0.8005, 0.6092], ["Zr", "1a", 0.2003, 0.2989, 0.6042], ["Zr", "1a", 0.3889, 0.6061, 0.1983], ["Zr", "1a", 0.397, 0.0996, 0.1947], ["Zr", "1a", 0.6014, 0.8979, 0.8045], ["Zr", "1a", 0.6075, 0.3958, 0.8028], ["Zr", "1a", 0.7957, 0.1985, 0.3935], ["Zr", "1a", 0.7944, 0.7019, 0.3979], ["O", "1a", 0.0223, 0.6681, 0.1668], ["O", "1a", 0.0728, 0.2258, 0.1479], ["O", "1a", 0.1063, 0.076, 0.4662], ["O", "1a", 0.1841, 0.6225, 0.4424], ["O", "1a", 0.2178, 0.4818, 0.762], ["O", "1a", 0.291, 0.0171, 0.731], ["O", "1a", 0.319, 0.8822, 0.0592], ["O", "1a", 0.381, 0.4199, 0.0394], ["O", "1a", 0.4108, 0.2731, 0.362], ["O", "1a", 0.4753, 0.8244, 0.3409], ["O", "1a", 0.5203, 0.6747, 0.6605], ["O", "1a", 0.5821, 0.2282, 0.6352], ["O", "1a", 0.6117, 0.0879, 0.9556], ["O", "1a", 0.6794, 0.6187, 0.9413], ["O", "1a", 0.7057, 0.4814, 0.2653], ["O", "1a", 0.7774, 0.0161, 0.2392], ["O", "1a", 0.8126, 0.8778, 0.5622], ["O", "1a", 0.8867, 0.4246, 0.538], ["O", "1a", 0.9259, 0.279, 0.8583], ["O", "1a", 0.9764, 0.8208, 0.8432]], "relaxed_in": "r²SCAN", "starting_structure": "a calculated one from the Materials Project"}, "ground_state": {"method": "r²SCAN", "program": "dft", "energy_above_hull_meV_per_atom": 74, "magnetic_order": "ferromagnetic", "kind_of_order_is_decided_in_this_method": false}, "notes_on_the_results": {"notes": ["It was stopped before it finished.", "The remaining notes are on the crystal's structure and ground state.", "The magnetic order is undecided, since the lowest states are too close to rank with confidence.", "The ground state's Fermi level lies about 0.2 eV below a gap of about 4.4 eV, with 1 hole between them for every 30 atoms. A functional without exact exchange, or a high symmetry, can spread out a carrier that the real crystal traps."]}, "run_times": {"this_calculation": ["HSE06 single point (30 atoms, 36 k-points, spin-polarised): 4.4 min on 16 vCPUs (Intel Xeon).", "HSE06 DFPT permittivity and Born charges with their ground state, unfinished (30 atoms, 36 k-points, spin-polarised): 11 h on 32 vCPUs (Intel Xeon).", "Together these used 362 vCPU-hours."]}}